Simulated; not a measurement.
{"formula": "La3YRh8", "space_group": "R3m", "property": "electric field gradients and quadrupole couplings", "method": {"name": "r²SCAN", "program": "dft", "known_error": "In our tests on 74 crystals, 83 quadrupole couplings of various elements lay typically 10% from the measured ones, and within 25% four times in five, though small ones can be far off."}, "notes": ["The gradients are for atoms at rest. Vzz is the tensor's principal value of largest size. A coupling is the size of eQVzz/h, for the isotope's tabulated quadrupole moment Q (Stone, IAEA, INDC(NDS)-0833, 2021). A site's number counts its element's sites in the structure's order."], "caution": "Some of these results are doubtful; see the notes after them.", "values": {"sites": {"La1": {"Vzz_1e21_V_per_m2": 3.35, "asymmetry": 0.0, "Vzz_axis": "along c (towards a neighbouring La)", "isotope": "139La", "quadrupole_coupling_size_MHz": 16.7, "highest_NQR_line_MHz": 3.58}, "La2": {"Vzz_1e21_V_per_m2": -0.04}, "La3": {"Vzz_1e21_V_per_m2": -3.38, "asymmetry": 0.0, "Vzz_axis": "along c (towards a neighbouring Y)", "isotope": "139La", "quadrupole_coupling_size_MHz": 16.9, "highest_NQR_line_MHz": 3.61}, "Y": {"Vzz_1e21_V_per_m2": -0.2, "asymmetry": 0.0}, "Rh1": {"Vzz_1e21_V_per_m2": -6.76, "asymmetry": 0.0}, "Rh2": {"Vzz_1e21_V_per_m2": -8.71, "asymmetry": 0.0}, "Rh3": {"Vzz_1e21_V_per_m2": -8.17, "asymmetry": 0.14}, "Rh4": {"Vzz_1e21_V_per_m2": -7.14, "asymmetry": 0.14}}}, "structure": {"cell": {"a": 5.384, "c": 26.407}, "sites": [["La", "3a", 0, 0, 0], ["La", "3a", 0, 0, 0.1247], ["La", "3a", 0, 0, 0.4997], ["Y", "3a", 0, 0, 0.6249], ["Rh", "3a", 0, 0, 0.3121], ["Rh", "3a", 0, 0, 0.8124], ["Rh", "9b", 0.1672, 0.8328, 0.3944], ["Rh", "9b", 0.1665, 0.8335, 0.8969]], "relaxed_in": "r²SCAN", "starting_structure": "a calculated one from the Alexandria database"}, "ground_state": {"method": "r²SCAN", "program": "dft", "energy_above_hull_meV_per_atom": 14, "magnetic_order": "none"}, "notes_on_the_results": {"notes": ["At Y, Rh1, Rh2, Rh3 and Rh4, a coarser mesh of k-points may change the gradient by up to a quarter, or by 0.04 × 10²¹ V/m² where it is small.", "At La2 the asymmetry comes out as 0.00, with Vzz along c (towards a neighbouring La), and 139La's coupling and highest NQR line as 0.197 and 0.042 MHz. Only Vzz is given as a value, and it shows only that the gradient is near zero, since in a metal so small a one may be mostly the k-mesh's noise."]}, "run_times": {"this_property": ["r²SCAN single point with electric field gradients (12 atoms, 864 k-points): 28 s on 16 vCPUs (AMD EPYC).", "r²SCAN single point with electric field gradients (12 atoms, 500 k-points): 45 s on 4 vCPUs (AMD EPYC).", "Together these used 10 vCPU-minutes."]}}